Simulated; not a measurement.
{"formula": "Mn2RhAu", "space_group": "Pmmm", "property": "magnetic ground state among collinear orders", "method": {"name": "r²SCAN", "program": "dft", "known_error": "On metals of V to Ni other than oxides and halides in our tests, it told rightly whether a magnet has a net moment or is an antiferromagnet in 82 of 96, made strong magnets' net moments 14% too large on average, and gave moments to 13 of 22 that have no magnetic order. Its competing phases and elements may have used any of our builds. Put on one zero, their energies agreed within 0.13 meV per atom in nine of ten, but about one magnetic run in fifty ended in another state."}, "notes": ["The moments are spins alone, and a site's is that within a sphere whose radius is about 0.4 of its atom's shortest bond.", "The values with spin–orbit coupling rest on a further run, with no atom moved and the spins started along c. All the others leave it out.", "Plain r²SCAN's moments in the antiferromagnetic metals that we tested were about right where the measured ones are large, but 1 to 2 μB too high where those are about 2 μB or less. Plain r²SCAN also gives moments, small or large, to many metals that have no magnetic order.", "r²SCAN's large moments on Mn made several metals' volumes over 5% too large in our tests."], "caution": "Some of these results are doubtful; see the notes after them.", "structure": {"cell": {"a": 2.895, "b": 3.619, "c": 5.702}, "sites": [["Mn", "2q", 0, 0, 0.2327], ["Rh", "1f", 0.5, 0.5, 0], ["Au", "1h", 0.5, 0.5, 0.5]], "relaxed_in": "r²SCAN", "starting_structure": "a calculated one from the Alexandria database"}, "values": {"magnetic_order": "antiferromagnetic", "kind_of_order_is_decided_in_this_method": true, "net_moment_μB_per_formula_unit": 0.0, "site_moments_μB": {"Mn": [4.01, -4.01]}, "with_spin_orbit": {"sizes_of_spin_moments_μB": {"Mn": 4.0}}, "without_it_on_the_same_k_points": {"sizes_of_spin_moments_μB": {"Mn": 4.01}}, "list_of_orders": [{"order": "spins opposed in none of the Mn–Mn pairs at 2.65 Å, all at 3.05 Å and none at 3.28 Å", "energy_meV_per_magnetic_atom": -76}, {"order": "spins opposed in all of the Mn–Mn pairs at 2.65 Å, all at 3.05 Å and none at 3.28 Å", "energy_meV_per_magnetic_atom": -73}, {"order": "the ground state's order (spins opposed in all of the Mn–Mn pairs at 2.65 Å, all at 3.05 Å and half at 3.28 Å)", "energy_meV_per_magnetic_atom": -54}, {"order": "spins opposed in all of the Mn–Mn pairs at 2.65 Å, all at 3.05 Å and all at 3.28 Å", "energy_meV_per_magnetic_atom": -54}, {"order": "parallel spins", "energy_meV_per_magnetic_atom": 0}]}, "ground_state": {"method": "r²SCAN", "program": "dft", "energy_above_hull_meV_per_atom": 0}, "notes_on_the_results": {"notes": ["By their coarse meshes of k-points, the list's energies can be several meV off.", "The crystal's relaxation began in space group P4/mmm with 4 atoms in the primitive cell, and didn't keep that symmetry.", "Spins are opposed in all of the Mn–Mn pairs at 2.65 Å and in all at 2.90 Å. The spins form alternating (102) layers, 2.0 Å apart.", "This is the lowest state found from 26 collinear starts. The list's distances and energies, per Mn, are from rougher runs with fewer k-points, on one structure from earlier in the search, far from the final one. With the two compared states relaxed and with the full k-points, this state lies 86 meV per Mn below parallel spins. The order that is lowest in the list ends 35 meV per Mn above this one. The list leaves out further states, from +22 up."]}}